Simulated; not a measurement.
{"subject": "cubic SrTiO₃ with Si on 12.5% of the Ti sites (2.1×10²¹ cm⁻³)", "series": ["Dopants on 12.5% of the Ti sites of cubic SrTiO₃ (2.1×10²¹ cm⁻³)", "Si on Ti in cubic SrTiO₃"], "host": {"name": "cubic SrTiO₃", "space_group": "Pm-3m", "conventional_vectors_ang": {"a": [3.907, 0.0, 0.0], "b": [0.0, 3.907, 0.0], "c": [0.0, 0.0, 3.907]}, "about": "Its lattice was relaxed beforehand in our DFT code, with r²SCAN. It's kept cubic, as at room temperature, though its octahedra would turn at 0 K.", "conduction_edge_at": "Γ", "valence_edge_at": "R"}, "cell": {"about": "One neutral dopant in a periodic cell with the undoped lattice, so the dopants form an ordered array, all of them substitutional, with no pairs, clusters or compensating defects. It doesn't show whether so much can be dissolved, or how much of it would be active in a real sample. In particular, one neutral dopant can't form a negative DX centre by taking another's electron.", "formula": "Sr8Ti7O24Si", "nearest_dopants_apart_ang": 7.8, "vectors_ang": [[7.813, 0.0, 0.0], [0.0, 7.813, 0.0], [0.0, 0.0, 7.813]]}, "structure": {"method": "r²SCAN in VASP 6.6.1 (our patched build), on a k-mesh of 4×4×4, shifted off Γ, with our own optimiser. PBEsol first relaxed 6 starts with no symmetry in a cell of 80 atoms: the dopant on its site, with its neighbours moved out or in, with a bond broken in either of two ways, and shaken. r²SCAN then relaxed the lowest few there, each with the symmetry that it nearly had, and the best once more with no symmetry and a bond stretched. The lowest, and up to three others that might be lower at this concentration, were then relaxed in this cell. A form with less symmetry is taken only if it's lower by about 0.03 eV. In r²SCAN, a dopant whose valence differs from the replaced atom's began with a moment, and unless one is given lost it, or was lower without it. A hybrid's own relaxation, which wasn't run, might trap a carrier that this leaves free.", "site": "Ti site, beside 6 O", "point_group": "m-3m", "keeps_the_site's_symmetry": true, "dopant's_move_ang": 0.0, "bonds_ang": ["O 1.853", "O 1.853", "O 1.853", "O 1.853", "O 1.853", "O 1.853"], "the_replaced_atom's_bonds_ang": ["O 1.953", "O 1.953", "O 1.953", "O 1.953", "O 1.953", "O 1.953"], "atoms_near_the_dopant_ang": ["Si 0.000 0.000 0.000", "O -1.853 0.000 0.000", "O 0.000 -1.853 0.000", "O 0.000 0.000 -1.853", "O 0.000 0.000 1.853", "O 0.000 1.853 0.000", "O 1.853 0.000 0.000", "Sr -1.930 -1.930 -1.930", "Sr -1.930 -1.930 1.930", "Sr -1.930 1.930 -1.930", "Sr -1.930 1.930 1.930", "Sr 1.930 -1.930 -1.930", "Sr 1.930 -1.930 1.930", "Sr 1.930 1.930 -1.930", "Sr 1.930 1.930 1.930"]}, "lattice_strain": {"method": "r²SCAN in VASP 6.6.1 (our patched build): the doped cell's stress, less the undoped cell's and corrected for the plane waves' cutoff and the forces left on its atoms, over the host's stiffness. This is the strain that would free the cell, to first order, averaged over the dopant's orientations. It includes the free carriers' own effect. The bands below are at the undoped lattice, and the gap's further change is the undoped host's under this strain, in r²SCAN.", "known_error": "Against measured lattices, for 17 dopants in Si, Ge, diamond, GaAs, GaSb and two oxides, the median error in the strain over the dopants' density was 0.25 Å³, or 9%, with every sign right, which passed our check. In those oxides, Nb's in SrTiO₃ was 1% too large, and Sn's in In₂O₃ 37% too small. It has no layered host.", "mean_linear_strain_percent": -0.745, "linear_strain_over_the_dopants'_density_ang3": -3.56, "gap's_further_change_eV": 0.05}, "bands": {"method": "Each method is a self-consistent run in VASP 6.6.1 (our patched build) on the structure above, with a Gaussian smearing of 0.08 eV and no spin–orbit coupling. Our own script unfolds its orbitals by projecting them on the host's Bloch states. A doped cell's band edge is where most of the weight of the host's edge state has gone, so the dopant's own states may lie in the gap beyond it. Where the dopant splits degenerate states, an edge or valley is the mean of those that fold onto one k-point of the cell. Changes are from the same cell with no dopant, and an edge's own shift is against the mean potential at the cores of the host's atoms beyond the dopant's neighbours. A share on an atom is that of the weight within all the atoms' spheres. Carriers count as free where over half of their orbital (or 35%, if that gives a whole number of them) lies on the host's few states nearest the edge, or nearly all on its nearest dozen, and the edge itself holds some. Two filled orbitals that share one such state evenly count as one. The plane waves reach 430 eV, with the PAW files O_GW, Si_GW, Sr_sv and Ti_sv. The array folds host states near the conduction edge onto each other, and the dopant's self-consistent potential mixes them. The scattering potential is the root-mean-square matrix element between those that first become nearly level, about 0.09 eV from the edge and 0.80 Å⁻¹ apart, times the cell's volume. Where a second band is nearly level at the same wavevector, the mean includes the element with it too, which may be zero by symmetry. In the Born approximation the rate of scattering between them goes as its square. It isn't a mobility, and says nothing of scattering between other states. It's left out where the dopant mixes them strongly with further levels.", "known_error": "For 11 isovalent dopants in tetrahedral hosts and In₂O₃, HSE06's change of gap, with the lattice free, always had the measured sign, and a median error of 0.02 eV, or 18% (15 to 34% in the meta-GGAs). It missed our check on the differences between one host's dopants. In our tests on F in ZnO and Al in Si, a cutoff of 620 eV with finer grids moved the meta-GGAs' change of gap, Fermi level and mass by at most 1%. For Al in 54 atoms of Si, a finer k-mesh moved HSE06's by 3%, 1% and under 1%. The array's shape matters. For 147 dopants in two shapes of cell, scaled to one concentration, r²SCAN's change of gap differed by a median of 0.012 eV (28% of it), and for one in ten by over 0.04 eV, or more than its own size.", "HSE06, a screened hybrid": {"k_mesh": "3×3×3, through Γ", "spin": "It was run without spin.", "outcome": "It gives no free carriers.", "undoped_gap_eV": 3.307, "gap_change_eV": -0.066, "conduction_edge": {"shift_eV": 0.052, "weight_kept_percent": 76, "on_the_dopant_percent": 0.0, "split_between": [{"shift_eV": 0.052, "weight_percent": 76}, {"shift_eV": 0.353, "weight_percent": 17}]}, "valence_edge": {"shift_eV": 0.119, "weight_kept_percent": 99, "on_the_dopant_percent": 0.0, "split_between": [{"shift_eV": -0.002, "weight_percent": 21}, {"shift_eV": 0.151, "weight_percent": 78}]}, "gap_between_the_cell's_filled_and_empty_bands_at_the_k_points_run_eV": 3.209, "conduction_band_at_the_level_that_one_electron_for_each_dopant_would_reach": {"slope_over_the_undoped_band's": 0.94, "at_each_pair_of_k_points": [0.86, 0.99], "with_only_the_seven_nearest_put_down_to_the_array": 0.89, "with_the_array's_own_slowing": 0.87, "weight_kept_percent": 89, "on_the_dopant_percent": 0.2, "on_the_replaced_atom_when_undoped_percent": 12.0}, "scattering_potential_for_electrons_eV_ang3": 58.0}, "r²SCAN, a meta-GGA": {"k_mesh": "6×6×6, shifted off Γ", "spin": "It was run without spin.", "outcome": "It gives no free carriers.", "undoped_gap_eV": 2.279, "gap_change_eV": -0.068, "conduction_edge": {"shift_eV": 0.051, "weight_kept_percent": 76, "on_the_dopant_percent": 0.0, "split_between": [{"shift_eV": 0.051, "weight_percent": 76}, {"shift_eV": 0.302, "weight_percent": 16}]}, "valence_edge": {"shift_eV": 0.118, "weight_kept_percent": 98, "on_the_dopant_percent": 0.0, "split_between": [{"shift_eV": 0.0, "weight_percent": 21}, {"shift_eV": 0.151, "weight_percent": 77}]}, "gap_between_the_cell's_filled_and_empty_bands_at_the_k_points_run_eV": 2.179, "conduction_band_at_the_level_that_one_electron_for_each_dopant_would_reach": {"slope_over_the_undoped_band's": 0.93, "at_each_pair_of_k_points": [0.85, 0.99], "with_only_the_seven_nearest_put_down_to_the_array": 0.93, "with_the_array's_own_slowing": 0.93, "weight_kept_percent": 90, "on_the_dopant_percent": 0.1, "on_the_replaced_atom_when_undoped_percent": 12.0}, "scattering_potential_for_electrons_eV_ang3": 48.0}, "TASK, a meta-GGA made for band gaps": {"k_mesh": "6×6×6, shifted off Γ", "spin": "It was run without spin.", "outcome": "It gives no free carriers.", "undoped_gap_eV": 2.708, "gap_change_eV": -0.1, "conduction_edge": {"shift_eV": 0.025, "weight_kept_percent": 70, "on_the_dopant_percent": 0.0, "split_between": [{"shift_eV": 0.025, "weight_percent": 70}, {"shift_eV": 0.309, "weight_percent": 22}]}, "valence_edge": {"shift_eV": 0.125, "weight_kept_percent": 98, "on_the_dopant_percent": 0.0, "split_between": [{"shift_eV": 0.001, "weight_percent": 27}, {"shift_eV": 0.171, "weight_percent": 72}]}, "gap_between_the_cell's_filled_and_empty_bands_at_the_k_points_run_eV": 2.557, "conduction_band_at_the_level_that_one_electron_for_each_dopant_would_reach": {"slope_over_the_undoped_band's": 0.94, "at_each_pair_of_k_points": [0.88, 0.99], "with_only_the_seven_nearest_put_down_to_the_array": 0.88, "with_the_array's_own_slowing": 0.87, "weight_kept_percent": 89, "on_the_dopant_percent": 0.1, "on_the_replaced_atom_when_undoped_percent": 12.0}, "scattering_potential_for_electrons_eV_ang3": 60.0, "notes": ["The cell's own gap is narrower than that between these edges, since other states lie between them."]}, "LAK, a meta-GGA made for gaps and bonding": {"k_mesh": "6×6×6, shifted off Γ", "spin": "It was run without spin.", "outcome": "It gives no free carriers.", "undoped_gap_eV": 2.488, "gap_change_eV": -0.077, "conduction_edge": {"shift_eV": 0.048, "weight_kept_percent": 78, "on_the_dopant_percent": 0.1, "split_between": [{"shift_eV": 0.048, "weight_percent": 78}, {"shift_eV": 0.281, "weight_percent": 14}]}, "valence_edge": {"shift_eV": 0.125, "weight_kept_percent": 98, "on_the_dopant_percent": 0.0, "split_between": [{"shift_eV": 0.003, "weight_percent": 22}, {"shift_eV": 0.16, "weight_percent": 76}]}, "gap_between_the_cell's_filled_and_empty_bands_at_the_k_points_run_eV": 2.375, "conduction_band_at_the_level_that_one_electron_for_each_dopant_would_reach": {"slope_over_the_undoped_band's": 0.93, "at_each_pair_of_k_points": [0.86, 0.99], "with_only_the_seven_nearest_put_down_to_the_array": 0.93, "with_the_array's_own_slowing": 0.93, "weight_kept_percent": 89, "on_the_dopant_percent": 0.1, "on_the_replaced_atom_when_undoped_percent": 12.0}, "scattering_potential_for_electrons_eV_ang3": 43.0}, "agreement": "The methods agree on the number of free carriers. At the undoped lattice the gap narrows in HSE06, r²SCAN, TASK and LAK."}, "run_times": ["PBEsol relaxation of a doped cell in VASP, 6 runs (80 atoms): 766 to 1,450 s each on 8 vCPUs (AMD EPYC).", "r²SCAN relaxation of a doped cell in VASP (80 atoms): 655 s on 16 vCPUs (Intel Xeon).", "r²SCAN relaxation of a doped cell in VASP (80 atoms): 4,349 s on 32 vCPUs (AMD EPYC).", "r²SCAN relaxation of a doped cell in VASP (40 atoms): 467 s on 8 vCPUs (AMD EPYC).", "r²SCAN stress of the doped cell in VASP (40 atoms): 555 s on 8 vCPUs (AMD EPYC).", "r²SCAN stress of the undoped cell in VASP (40 atoms): 393 s on 16 vCPUs (AMD EPYC).", "r²SCAN bands of the doped cell in VASP (40 atoms): 315 s on 16 vCPUs (AMD EPYC).", "r²SCAN bands of the undoped cell in VASP (40 atoms): 291 s on 16 vCPUs (AMD EPYC).", "TASK bands of the doped cell in VASP (40 atoms): 503 s on 16 vCPUs (Intel Xeon).", "TASK bands of the undoped cell in VASP (40 atoms): 344 s on 16 vCPUs (AMD EPYC).", "LAK bands of the doped cell in VASP (40 atoms): 265 s on 16 vCPUs (Intel Xeon).", "LAK bands of the undoped cell in VASP (40 atoms): 421 s on 16 vCPUs (AMD EPYC).", "HSE06 bands of the doped cell in VASP (40 atoms): 3,782 s on 32 vCPUs (Intel Xeon).", "HSE06 bands of the undoped cell in VASP (40 atoms): 2,588 s on 32 vCPUs (AMD EPYC)."]}